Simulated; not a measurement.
{"formula": "Y4Pd", "space_group": "I-42d", "property": "Bader charges", "method": {"name": "r²SCAN, with Bader's analysis of the density", "program": "our DFT code", "known_error": "In our tests on over 100 crystals, our DFT code's and VASP's mean charges of an element differed by 0.01 e in the median, and by about 0.3 e at most, in perchlorates, where our DFT code's match a calculation with all the electrons."}, "notes": ["A Bader charge is not an oxidation state: in a salt it's usually smaller, and in an alloy it also counts how the atoms share the space.", "Our own script averages the atoms' charges, and gives any maximum of the density on a bond between two like atoms of a non-metal or metalloid to those atoms.", "Electrons between the atoms, as in an electride, count as an atom's unless the density has a maximum there."], "caution": "The crystal's structure or ground state is in some doubt; see the notes after the results.", "values": {"mean_charges_e": {"Y": 0.75, "Pd": -2.87}, "mean_basin_volumes_Å3": {"Y": 27.7, "Pd": 40.2}, "electrons_outside_the_atoms_per_formula_unit": 0.14}, "structure": {"cell": {"a": 8.78, "c": 7.907}, "sites": [["Y", "16e", 0.0345, 0.2015, 0.3439], ["Pd", "4a", 0, 0, 0]], "relaxed_in": "r²SCAN", "starting_structure": "a calculated one from the Alexandria database"}, "ground_state": {"method": "r²SCAN", "program": "our DFT code", "energy_above_hull_meV_per_atom": 95, "magnetic_order": "ferromagnetic", "kind_of_order_is_decided_in_this_method": false}, "notes_on_the_results": {"notes": ["The density has maxima away from the nuclei, whose 0.14 electrons per formula unit belong to no atom.", "The remaining notes are on the crystal's structure and ground state.", "DFT often gives a metal weak moments that the real one lacks, so this one's may not be real."]}, "run_times": {"this_property": ["Our DFT code, r²SCAN single point with Bader charges, 2 runs (10 atoms, 7×7×7 k-mesh, spin-polarised): 51 s to 2.6 min each on 16 vCPUs (Intel Xeon)."]}}